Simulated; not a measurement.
{"formula": "Ca2CoSbO6", "space_group": "P2_1/c", "property": "altermagnetism and spin splitting", "method": {"name": "r²SCAN+U (U = 2.3 eV on Co)", "program": "dft", "known_error": "Its classing of a given order agreed with a second analysis for all 137 antiferromagnets in our tests, so it is as sure as the calculated order and structure."}, "notes": ["These values belong to the calculated collinear order, which may well not be the real one, and another order would have others.", "The values leave out spin–orbit coupling.", "The remaining notes are on the crystal's structure and ground state.", "In our tests on oxides, the gap in r²SCAN with a U missed measured ones by 0.5 eV on average, and was about as often too wide as too narrow.", "r²SCAN+U can choose the wrong magnetic order, or give one to a crystal that really has none."], "structure": {"cell": {"a": 5.37, "b": 5.547, "c": 9.397, "beta": 124.2}, "sites": [["Ca", "4e", 0.235, 0.0523, 0.749], ["Co", "2a", 0, 0, 0], ["Sb", "2d", 0.5, 0, 0.5], ["O", "4e", 0.1583, 0.2009, 0.4518], ["O", "4e", 0.2465, 0.7035, 0.4534], ["O", "4e", 0.3462, 0.0274, 0.2544]], "relaxed_in": "r²SCAN+U (U = 2.3 eV on Co)", "starting_structure": "a calculated one from the Alexandria database"}, "values": {"is_altermagnet": false, "largest_spin_moment_within_a_sphere_μB": 3.03, "best_other_order_less_best_altermagnet_meV_per_magnetic_atom": -6.9}, "ground_state": {"method": "r²SCAN+U", "program": "dft", "energy_above_hull_meV_per_atom": 39, "magnetic_order": "antiferromagnetic", "kind_of_order_is_decided_in_this_method": false}, "notes_on_the_results": {"notes": ["In the calculated order, spins are opposed in all of the Co–Co pairs at 5.37 Å and in half at 5.46 Å. The real crystal's pattern can be another.", "It isn't an altermagnet, since a translation takes one spin's atoms to the other's, which makes the two spins' bands the same at every k-point. Of the orders that were searched, the best altermagnet lies 6.9 meV per Co higher. That compares the best order of each sort on the structure and k-points of the search's rougher runs, and so leaves out what each gains by relaxing. The two oppose about the same shares of the near pairs of spins, so a list of orders by those shares may show them as one."]}}